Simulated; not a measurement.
{"formula": "NaH3F4", "space_group": "R-3c", "property": "relaxed structure and formation energy", "method": {"name": "r²SCAN", "program": "dft", "known_error": "On oxides and halides in our tests, it missed measured formation enthalpies by 0.07 eV per atom and volumes by 1% on average. Its competing phases and elements may have used any of our builds. Put on one zero, their energies agreed within 0.13 meV per atom in nine of ten, but about one magnetic run in fifty ended in another state."}, "notes": ["The hull is built from a list of measured and predicted phases of these elements, in the same method. Most of those were relaxed by a learned potential and then loosely by DFT, which in a few left the potential's cell as it was.", "The formation energy leaves out zero-point energy, which matters with so much hydrogen.", "A label such as F1 counts that element's sites, in the structure's order.", "The formation energy is relative to bcc Na, H₂ molecules and F₂ molecules.", "Our list of phases has no other structure of this formula, so none was compared.", "The gap of a halide in r²SCAN is typically 25 to 35% too narrow, by our tests."], "caution": "Some of these results are doubtful; see the notes after them.", "values": {"formation_energy_eV_per_atom": -2.042, "energy_above_hull_meV_per_atom": 0, "cohesive_energy_eV_per_atom": 3.49, "band_gap_eV": 8.12, "gap_is_direct": true, "least_direct_gap_eV": 8.12, "density_g_per_cm3": 2.15, "volume_Å3_per_atom": 9.87, "magnetic_order": "none", "dimensions_of_bonding": 3, "is_polar": false, "nearest_neighbours_Å": {"H–F": 1.0, "Na–F": 2.32}, "neighbours": {"Na": "6 F at 2.32 Å [NaF₆ octahedron, angles 81 to 99°]", "H": "1 F at 1.00 Å, facing 1 F at 1.36 Å (F–H···F 180°)", "F1": "3 H at 1.36 Å", "F2": "1 H at 1.00 Å and 2 Na at 2.32 Å (Na–F–Na 137°)"}, "lowest_mixture_of_other_formulas": [{"formula": "NaH4F5", "space_group": "I4_1/a", "share_of_atoms": 0.625, "formation_energy_eV_per_atom": -1.967, "structure_is_from": "OQMD"}, {"formula": "NaH2F3", "space_group": "Pnma", "share_of_atoms": 0.375, "formation_energy_eV_per_atom": -2.158, "structure_is_from": "OQMD"}], "energy_above_that_mixture_meV_per_atom": -3}, "structure": {"cell": {"a": 6.438, "c": 13.191}, "sites": [["Na", "6b", 0, 0, 0], ["H", "18e", 0.2116, 0, 0.25], ["F", "6a", 0, 0, 0.25], ["F", "18e", 0.3663, 0, 0.25]], "relaxed_in": "r²SCAN", "before_relaxation": {"source": "a guess, made by putting other elements into another crystal's structure, and relaxing or resizing it with learned potentials", "space_group": "R-3c", "cell": {"a": 6.764, "c": 11.186}, "sites": [["Na", "6b", 0, 0, 0], ["H", "18e", 0.2057, 0, 0.25], ["F", "6a", 0, 0, 0.25], ["F", "18e", 0.352, 0, 0.25]]}}, "notes_on_the_results": {"notes": ["DFT reaches this structure both by itself and after a learned potential has taken the relaxation's first steps. No distortion of lower symmetry was looked for, except any that an order of spins or orbitals brings, so the crystal may be unstable against one.", "The crystal's relaxation moved far from the starting structure.", "Through its 6 F, Na shares corners with 6 Na (Na–F–Na 137°).", "No moments survive from a start with parallel spins.", "The band gap is direct, at Γ."]}, "run_times": {"relaxation_and_ground_state": ["The learned potential PET-MAD, first guess at the structure, which DFT may not use (16 atoms): 16 s on 4 vCPUs (Intel Xeon).", "r²SCAN single point, 2 runs (16 atoms, spin-polarised): 7 s (72 k-points) and 8 s (4×4×4 k-mesh) on 4 vCPUs.", "r²SCAN relaxation, 4 runs (16 atoms): from 8 s (50 k-points, 2 steps) to 21 s (4×4×4 k-mesh, 10 steps) on 4 vCPUs, summing to 51 s.", "r²SCAN relaxation (16 atoms, 7×7×7 k-mesh, 2 steps): 7 s on 16 vCPUs (Intel Xeon).", "r²SCAN single point with band energies, 2 runs (16 atoms, 4×4×4 k-mesh): 5 s (bands at 3 k-points) and 9 s (bands at 60 k-points) on 4 vCPUs (AMD EPYC).", "Together these used 8.3 vCPU-minutes."]}}